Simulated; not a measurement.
{"kind": "a ferroelectric domain wall's energy and its barrier to moving", "material": "SiC", "phase": "wurtzite (P6₃mc), whose non-polar parent has flat hexagonal layers. That phase is assumed, and needn't be the stable one, nor switch in practice", "condition": "on its own relaxed lattice", "wall": "180° wall on (11-20), the armchair inversion boundary", "method": "Plane-wave PAW DFT at 0 K, with no applied field and no zero-point energy, in our DFT code, whose builds are named with the runs below. The main method is r²SCAN+rVV10, on whose forces the structures were relaxed. The periodic cell has 60 sites and two walls, and is 23 Å long. Its first two vectors are the single domain's, and its third was free. The two domains were joined at a plane and relaxed, from 3 starts. The learned potential PET-MAD then relaxed 15 shaken or shifted copies of one wall, and found no other low form that passed our tests. The step is a climbing elastic band of 7 images, on which one wall moves by 1.54 Å to its next like place, everywhere at once. PET-MAD relaxed 4 starting paths, and DFT 2 of them, with steps that the potential proposed. All that was done again in r²SCAN and PBEsol, each from its own relaxed crystal. The values in LDA and HSE06 are single points on the main method's structures, stretched to each one's own lattice, which tend to agree better than separate relaxations would. Our DFT code's energies are on a 4×4×1 k-mesh through Γ, where the relaxations had it shifted, at a cutoff of 390 eV. Its search for lower electronic states was on for each of those points, which were closed shells, without spin. A real wall moves far more easily, by small nuclei and with the help of heat.", "numerical_checks": "In a few early wurtzites and PbTiO₃, VASP's wall energies and barriers on the same structures lay within 3% of these. In 19 walls a search three times as wide changed no energy by over 0.1%, and lowered no barrier by over 3.4 mJ/m² (7%). In short cells of 17 wurtzites and PbTiO₃ the RPA's wall energies lay 3 to 14% over r²SCAN's, and its barriers within 9%. In AgI, CuI and CuBr its energies were 25 to 290% higher, and its barriers up to 41%. In nine fluorites its energies lay within 3%, but for the Pbca wall's, which were about 10 mJ/m² (35 to 71%) lower, and its barriers were up to 54% higher. In longer cells GaN's values moved by under 1%, and the energy and barrier of PbTiO₃'s 90° wall by 1.5 and 11%.", "series": ["Domain walls in SiC, on its own relaxed lattice, changing the wall", "The 180° wall on (11-20), the armchair inversion boundary, in bulk SiC that is strained across its polar axis, changing the biaxial strain", "The 180° wall on (11-20), the armchair inversion boundary, in crystals of the wurtzite family on their own lattices, changing the crystal"], "lab_check": "No measured barrier or binding energy was found, nor any directly measured wall energy, so those are unchecked. The main method met five of six marks on walls' structure and gap, which were set beforehand. At GaN's (10-10) wall one domain's Ga layers lie 7.5 pm along c from the other's N layers, against a measured 8 ± 1 (7% less), and the wall expands by 4.7 pm, against 0 ± 4, which is the miss (1.7% of the planes' spacing; Labat et al., doi:10.1021/acsnano.5b03857). That plane is lower than (11-20), as is seen. The gap there is unchanged within 0.4%, where luminescence suggests a fall of 0.55% (arXiv:1607.04036). That met its mark only barely, so small changes of a gap shouldn't be trusted. In GaN with 31% Sc, the steps between facing columns are 2% larger for the metals, and 15% smaller for N, than those imaged in a film that its authors modelled at that share (arXiv:2312.08645).", "wall_energy_mJ_per_m2": {"r²SCAN+rVV10": 548.7, "r²SCAN": 529.8, "PBEsol": 544.7, "LDA": 564.8, "HSE06": 553.7}, "barrier_to_one_step_mJ_per_m2": {"r²SCAN+rVV10": 586.2, "r²SCAN": 587.3, "PBEsol": 543.9, "LDA": 561.3, "HSE06": 596.0}, "agreement": "The methods agree on the sign of the wall's energy, and span 6% of the largest value. The methods agree on the sign of the barrier, and span 9% of the largest value.", "frame": "The wall lies in the xy plane, with the domain A above it and B below, and a step moves it upwards, so that B grows. From the non-polar parent, A's cations are shifted against its anions towards +x, and B's towards −x, and at a 90° wall both towards +z as well. A row is a line of atoms along x.", "in_r²SCAN+rVV10": {"single_domain": {"lattice_Å": {"a": 3.072, "c": 5.044}, "change_of_polarisation_as_the_wall_passes_by_Berry_phases_µC_per_cm2": 382.8}, "expansion_across_the_wall_pm": 3, "offset_of_A's_cation_lattice_from_B's_along_x_and_y_pm": [75, 0], "rows_across_the_wall": {"columns": "element, height above the wall (Å), shift along x (Å) from the middle of its three anions in the basal plane and the two along c", "rows": ["Si -5.4 -0.626", "Si -5.4 -0.626", "Si -3.8 -0.628", "Si -3.8 -0.628", "Si -2.3 -0.634", "Si -2.3 -0.634", "Si -0.8 -0.528", "Si -0.8 -0.528", "Si 0.8 0.528", "Si 0.8 0.527", "Si 2.3 0.634", "Si 2.3 0.634", "Si 3.8 0.628", "Si 3.8 0.628", "Si 5.4 0.627", "Si 5.4 0.627"]}, "bonds_and_charges": {"about": "An ion's neighbours are the counter-ions within 1.27 times the mean of its three shortest bonds.", "in_a_domain": {"Si": {"ions_by_number_of_neighbours": {"4": 2}, "shortest_mean_longest_bond_Å": [1.881, 1.885, 1.896], "least_and_most_Bader_charge": [2.9, 2.9]}, "C": {"least_and_most_Bader_charge": [-2.9, -2.9]}}, "within_2.9_Å_of_the_wall": {"Si": {"ions_by_number_of_neighbours": {"4": 8}, "shortest_mean_longest_bond_Å": [1.849, 1.875, 1.894], "least_and_most_Bader_charge": [2.91, 2.92]}, "C": {"least_and_most_Bader_charge": [-2.92, -2.91]}}, "the_same_at_the_top_of_the_step": {"Si": {"ions_by_number_of_neighbours": {"3": 1, "4": 7}, "shortest_mean_longest_bond_Å": [1.824, 1.87, 1.934], "least_and_most_Bader_charge": [2.76, 2.94]}, "C": {"least_and_most_Bader_charge": [-2.94, -2.78]}}}, "step": {"wall's_area_in_the_cell_Å2": 26.8, "images'_energies_meV": [0, 317, 830, 985, 669, 985, 813, 299, 0], "share_of_the_step's_dipole_by_formal_charges": [0.0, 0.1, 0.21, 0.31, 0.5, 0.69, 0.79, 0.91, 1.0], "furthest_move": "Si, by 0.75 Å", "order": "The cell's 2 moving rows go one after another.", "field_that_would_tilt_every_image_below_the_start_to_first_order_MV_per_cm": 39.0}}, "in_r²SCAN": {"lattice_Å": {"a": 3.075, "c": 5.049}, "change_of_polarisation_as_the_wall_passes_by_Berry_phases_µC_per_cm2": 381.9}, "in_PBEsol": {"lattice_Å": {"a": 3.076, "c": 5.048}, "change_of_polarisation_as_the_wall_passes_by_Berry_phases_µC_per_cm2": 381.6}, "band_edges": {"about": "On the k-mesh, with the potentials lined up in the middles of the domains.", "r²SCAN+rVV10": {"gap_of_a_single_domain_eV": 2.609, "gap_of_the_cell_with_walls_eV": 2.698, "shifts_of_its_valence_and_conduction_edges_eV": [0.02, 0.11]}, "HSE06": {"gap_of_a_single_domain_eV": 3.153, "gap_of_the_cell_with_walls_eV": 3.247, "shifts_of_its_valence_and_conduction_edges_eV": [0.02, 0.11]}}, "structure_in_r²SCAN+rVV10": {"about": "The atoms within 5.5 Å of the plane where the domains were joined, in Å.", "cell": [[5.044, 0.0, 0.0], [0.0, 5.322, 0.0], [0.0, 2.66, 23.107]], "atoms": ["Si -0.460 4.346 -5.390", "Si 2.062 0.800 -5.390", "C 0.166 0.799 -5.390", "C 2.688 4.348 -5.390", "Si -0.461 1.687 -3.854", "Si 2.061 3.460 -3.854", "C 0.165 3.461 -3.853", "C 2.687 1.685 -3.853", "Si -0.464 4.350 -2.316", "Si 2.058 0.796 -2.316", "C 0.172 0.794 -2.318", "C 2.694 4.352 -2.318", "Si -0.460 1.710 -0.814", "Si 2.062 3.435 -0.814", "C 0.169 3.449 -0.813", "C 2.691 1.697 -0.813", "Si 0.288 4.371 0.820", "Si 2.811 0.775 0.820", "C -0.340 0.788 0.819", "C 2.182 4.358 0.819", "Si 0.292 1.689 2.322", "Si 2.814 3.457 2.322", "C -0.343 3.455 2.324", "C 2.179 1.691 2.324", "Si 0.290 4.347 3.860", "Si 2.812 0.799 3.860", "C -0.337 0.799 3.859", "C 2.185 4.346 3.859", "Si 0.289 1.685 5.396", "Si 2.811 3.460 5.396", "C -0.337 3.459 5.395", "C 2.185 1.686 5.395"]}, "run_times": ["r²SCAN+rVV10 relaxation of the unit cell in our DFT code, with starts or steps proposed by the learned potential PET-MAD, and its Berry phases (4 atoms): 21 s on 8 vCPUs (AMD EPYC).", "r²SCAN+rVV10 relaxations and elastic bands of a clean wall in our DFT code, with starts or steps proposed by the learned potential PET-MAD (60 atoms): 458 s on 16 vCPUs (AMD EPYC).", "r²SCAN+rVV10 single points in our DFT code, with a search for lower electronic states (60 atoms): 38 s on 16 vCPUs (AMD EPYC).", "LDA relaxation of the unit cell in our DFT code, with starts or steps proposed by the learned potential PET-MAD, and its Berry phases (4 atoms): 16 s on 8 vCPUs (AMD EPYC).", "LDA single points in our DFT code, with a search for lower electronic states (60 atoms): 12 s on 16 vCPUs (AMD EPYC).", "HSE06 relaxation of the unit cell in our DFT code, with starts or steps proposed by the learned potential PET-MAD (4 atoms): 16 s on 8 vCPUs (AMD EPYC).", "HSE06 single points in our DFT code, with a search for lower electronic states (60 atoms): 16 s on one H200.", "r²SCAN relaxation of the unit cell in our DFT code, with starts or steps proposed by the learned potential PET-MAD, and its Berry phases (4 atoms): 21 s on 8 vCPUs (AMD EPYC).", "r²SCAN relaxations and elastic bands of a clean wall in our DFT code, with starts or steps proposed by the learned potential PET-MAD (60 atoms): 394 s on 16 vCPUs (AMD EPYC).", "r²SCAN single points in our DFT code, with a search for lower electronic states (60 atoms): 16 s on 16 vCPUs (AMD EPYC).", "PBEsol relaxation of the unit cell in our DFT code, with starts or steps proposed by the learned potential PET-MAD, and its Berry phases (4 atoms): 19 s on 8 vCPUs (AMD EPYC).", "PBEsol relaxations and elastic bands of a clean wall in our DFT code, with starts or steps proposed by the learned potential PET-MAD (60 atoms): 295 s on 16 vCPUs (AMD EPYC).", "PBEsol single points in our DFT code, with a search for lower electronic states (60 atoms): 12 s on 16 vCPUs (AMD EPYC)."]}